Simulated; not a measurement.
{"formula": "KBaPb4", "space_group": "F-43m", "property": "optical response and colour of a metal", "method": {"name": "r²SCAN", "program": "dft", "known_error": "In our tests on 21 metals, its reflectance near 633 nm missed the measured one by 4 percentage points in the median, but by 19 to 28 in copper, TiN and AuAl₂, and in an earlier test by 38 in VN."}, "notes": ["The spectrum is that of independent particles, without local fields or spin–orbit coupling. The free electrons' damping isn't calculated, but taken as 0.1 eV. The transitions between bands are smeared by 0.1 eV, and their lifetimes, which would smooth peaks and dips, are left out.", "A reflectance is a flat surface's at normal incidence, and the colour is that of its mirror reflection in daylight. They and ε are means over polarisations. The film is free-standing and has that mean ε, and the sunlight is AM1.5G. The sphere is far smaller than the wavelength, and a value for a range is a mean over photon energy.", "The lowest plasmon is taken as the first energy at which ε₁ rises through zero with an ε₂ under 2, or under 5 if that zero is sharp. The strongest peak of energy loss can lie far higher. Over 8 eV ε₁ often grazes zero, so the plasmon can be many eV wide, and another zero could have counted. Its energy hasn't been tested against measurement."], "structure": {"cell": {"a": 9.472}, "sites": [["K", "4a", 0, 0, 0], ["Ba", "4c", 0.25, 0.25, 0.25], ["Pb", "16e", 0.6244, 0.6244, 0.6244]], "relaxed_in": "r²SCAN", "starting_structure": "a calculated one from the Alexandria database"}, "values": {"unscreened_plasma_energy_of_free_electrons_eV": 6.26, "lowest_plasmon_eV": 10.36, "interband_onset_eV": null, "reflectance_percent": {"450 nm": 49, "550 nm": 67, "633 nm": 78, "650 nm": 80}, "permittivity_at_633_nm": {"ε1": -10, "ε2": 5.3}, "interband_ε2": {"0.5 eV": 63, "0.75 eV": 28, "1 eV": 14, "1.25 eV": 8.7, "1.5 eV": 6.0, "2 eV": 4.8, "3 eV": 4.8, "5 eV": 5.1}, "plasmonic_quality_−ε1/ε2_at_633_nm": 2.0, "colour_CIELAB": {"L*": 86, "a*": 2, "b*": 16, "C*": 16}, "sunlight_absorbed_by_an_opaque_piece_percent": 23, "daylight_through_a_10_nm_film_percent": 52, "absorption_of_a_small_sphere_in_water_um2_per_um3": {"400 to 700 nm": 40, "700 to 1350 nm": 2.5}, "mean_interband_ε2_from_800_to_2500_nm": 20}, "ground_state": {"method": "r²SCAN", "program": "dft", "energy_above_hull_meV_per_atom": 27, "magnetic_order": "none"}, "notes_on_the_results": {"notes": ["With the transitions between bands, the lowest plasmon lies at 10.36 eV, where the mean ε₁ rises through zero and ε₂, with the free electrons' part, is 0.59.", "Up to 8 eV, the mean ε₂ of the transitions between bands has a local peak of 8.1 at 3.7 eV. It is already over 1 at 0.3 eV, the lowest energy that is looked at, so no onset is given. A clear window, in which it stays under 1 just above the plasmon, is looked for only where the plasmon lies under 5 eV.", "Between 0.5 and 5 eV, a small sphere of it in water absorbs with its most prominent peak at 2.92 eV, where its cross-section for each volume is 59 μm² per μm³ and ε is −2.4 + 5.0i. By 5 eV that cross-section has risen further, to 103. The sphere's plasmon needs ε₁ near −3.5 and a small ε₂."]}, "run_times": {"this_property": ["r²SCAN single point with independent-particle optics (6 atoms, 7×7×7 k-mesh, 100 bands, k·p interpolation between the k-points): 20 s on 4 vCPUs (AMD EPYC)."]}}